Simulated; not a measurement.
{"formula": "Y3C", "space_group": "R-3m", "property": "orbital make-up of the electronic states", "method": {"name": "r²SCAN, with Löwdin's projections of the states", "program": "our DFT code", "known_error": "In our tests on 61 crystals, our DFT code and VASP agreed within 0.05 eV on a centre and 1 point on a share nine times in ten, but another choice of orbitals often changes a share by 10 to 60% of itself, and typically moves a centre by 0.1 eV, or by 0.3 for an early metal's d and 0.7 for a metal's p."}, "notes": ["Our DFT code projects the states on free atoms' orbitals, made orthogonal by Löwdin's method, and our own script averages over energy, so counts and shares are approximate.", "The remaining notes are on the crystal's structure and ground state.", "r²SCAN can give a metal moments that are too large, or that the real one lacks, and can choose the wrong order."], "caution": "The crystal's structure or ground state is in some doubt; see the notes after the results.", "values": {"filled_shells": null, "shares_at_the_fermi_level_percent": null}, "structure": {"cell": {"a": 3.604, "c": 27.801}, "sites": [["Y", "3a", 0, 0, 0], ["Y", "6c", 0, 0, 0.2153], ["C", "3b", 0, 0, 0.5]], "relaxed_in": "r²SCAN", "starting_structure": "a calculated one from the Alexandria database"}, "ground_state": {"method": "r²SCAN", "program": "our DFT code", "energy_above_hull_meV_per_atom": 56, "magnetic_order": "ferromagnetic", "kind_of_order_is_decided_in_this_method": false}, "notes_on_the_results": {"notes": ["A run for this analysis departs from the ground state's: the energy differs by over 25 meV per atom and a moment differs by 0.21 μB. So one of the two isn't converged, or they are in different states. For that reason its figures, which follow, don't count as the crystal's values. Filled states per atom, of the shells that this analysis covers, with their centre, and in brackets their mean energies around the 10% and the 90% mark: Y 4d, 1.9 electrons at −1.42 eV (−5.13 to −0.22); C 2p, 3.4 electrons at −1.99 eV (−3.12 to −1.19). Energies are from the Fermi level, and states are counted down to −17 eV. A shell may have gaps between its marks, and a little weight in a distant band can pull either one far out. The d shell of Y is wide enough to take in part of its neighbours' states, so its count can be too high.", "A run for this analysis departs from the ground state's: the energy differs by over 25 meV per atom and a moment differs by 0.21 μB. So one of the two isn't converged, or they are in different states. For that reason its figures, which follow, don't count as the crystal's values. States at the Fermi level, per eV and per atom of each element: Y 4d 0.515 and C 2p 0.058. So the states there are 83% Y 4d, 3% C 2p and 14% in other orbitals. The d shell of Y is wide enough to take in part of its neighbours' states, so its share can be too high. All the states, of both spins, per eV and atom: 0.466 at the Fermi level. Below it they average 0.769 over 0.3 eV and 0.787 over 1.5 eV, and above it 1.023 and 0.993. Averaged over about 0.1 eV, the curve that gives those means has 1.117 at its own Fermi level, so the figures at the Fermi level depend much on how the states are smeared and sampled. Within 1.5 eV of the Fermi level, and averaged over about 0.1 eV, that density is highest (1.47) at −1.45 eV, and stays above half of that from −2.03 to −1.32 eV, which reaches beyond those 1.5 eV. It is lowest (0.35) at −1.20 eV.", "The remaining notes are on the crystal's structure and ground state.", "Another structure of this formula, one from Alexandria in space group Immm, lies 7 meV per atom below the crystal.", "A distortion to a lower symmetry shifts atoms by up to 0.03 Å, which is averaged out in the structure that is given."]}, "run_times": {"this_property": ["Our DFT code, r²SCAN single point with density of states (16 atoms, 11×11×11 k-mesh, 21×21×21 k-mesh for the density of states, spin-polarised): 11 min on 16 vCPUs (AMD EPYC).", "Our DFT code, r²SCAN single point with density of states (16 atoms, 17×17×17 k-mesh, 21×21×21 k-mesh for the density of states, spin-polarised): 15 min on 32 vCPUs (AMD EPYC).", "Together these used 11 vCPU-hours."]}}